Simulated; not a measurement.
{"material": "amorphous Ta₅₈Al₄₂ oxide", "family": "optical oxide films and glasses", "design": {"base": "Ta", "second": "Al", "second_percent": 42, "third": null, "third_percent": 0, "fourth": null, "fourth_percent": 0}, "nominal_atomic_percent": {"Al": 13.64, "O": 67.53, "Ta": 18.83}, "method": "One cell of this glass, which learned potentials quenched from the melt and DFT then relaxed. One cell's values scatter about the glass's. Springs kept the hot anions from pairing. So fast a quench leaves more disorder than a real glass has, and the composition may really crystallise or unmix. VASP then calculated the cells in r²SCAN+rVV10 at one k-point, without spin. A cell counts as relaxed if no force is over 0.15 eV/Å. A learned potential proposes how the ions follow a strain or a field, and directions in which it slides are pinned. That can leave one cell's modulus a fifth too high. The moduli are Voigt's averages, an upper bound. Neighbours are counted within 1.32 times the cation's usual distance to its three nearest anions, and their means are over the cations. The mean bond length averages each kind of bond's median. The formation energy is from the elements' crystals and molecules, whose runs had their own cutoff and k-meshes, with no correction. The electrons' responses are plain r²SCAN's. The spectrum is of independent electrons on a finer mesh, with the empty bands raised by HSE06's shift. Tauc's line is fitted where α is 30,000 to 200,000 per cm, and no gap is given where it ends well below the cells' lowest transitions. The index is at 633 nm, from ε∞ in a finite field, with that spectrum's dispersion.", "check_against_measurements": {"summary": "Against measurements on dense films and bulk glasses of oxides and oxynitrides, this method's mean error, and its root-mean-square error in a change, were: density 1% low and 5% (45 cases); Young's modulus 18% low and 21% (29 cases); index 1% high and 3% (34 cases); dielectric constant κ 3% low and 37% (76 cases); Tauc gap 13% low and 23% (31 cases, and 1 with no value). Over amorphous materials of all sorts, they were 1% high and 2% for 50 bond lengths, and 1% high and 13% for 53 coordination numbers. No formation energy or thermal conductivity was compared.", "properties": {"density": {"bar": "met", "least_change_taken_as_resolved": "12%"}, "Young's modulus": {"bar": "missed, with an error in a change of 21% (23% among films), against a bar of 11% and 64% for predicting no change", "least_change_taken_as_resolved": "26%"}, "refractive index": {"bar": "missed, with an error in a change of 4.1% among films, against a bar of 3.5% and 19% for predicting no change", "least_change_taken_as_resolved": "7%"}, "dielectric constant κ": {"bar": "missed, with an error in a change of 37% (45% among films), against a bar of 15% and 90% for predicting no change", "least_change_taken_as_resolved": "57%"}, "Tauc gap": {"bar": "missed, with an error in a change of 23%, against a bar of 9% and 39% for predicting no change", "least_change_taken_as_resolved": "26%"}, "mean bond length": {"bar": "missed, with an error in a change of 2.7% among films, against a bar of 2% and 22% for predicting no change", "least_change_taken_as_resolved": "4%"}, "mean coordination number": {"bar": "missed, with an error in a change of 13% (15% among films), against a bar of 10% and 69% for predicting no change", "least_change_taken_as_resolved": "17%"}}}, "atoms_in_the_cell": {"Al": 13, "O": 67, "Ta": 19}, "density_g_per_cm3": 6.297, "youngs_modulus_gpa": 102.165, "mean_coordination": 5.219, "mean_bond_length_angstrom": 1.895, "formation_energy_ev_per_atom": -3.082, "static_dielectric_constant": 11.811, "refractive_index": 1.921, "tauc_gap_ev": 5.095, "bulk_modulus_gpa": 77.655, "shear_modulus_gpa": 39.885, "electronic_dielectric_constant": 3.572, "hse06_gap_between_levels_at_gamma_ev": 4.745, "failures": [], "structure_from_the_learned_potential": {"cubic_cell_side_angstrom": 10.906, "positions_angstrom": {"Al": [[8.345, 9.308, 2.408], [10.747, 6.403, 10.117], [6.649, 9.952, 4.835], [6.727, 1.13, 1.656], [5.145, 8.553, 2.665], [8.732, 5.828, 8.364], [1.962, 3.917, 3.932], [8.594, 6.845, 1.113], [7.863, 4.5, 5.465], [0.12, 10.669, 9.581], [0.068, 8.307, 7.79], [4.583, 8.246, 6.319], [6.932, 6.995, 6.527]], "O": [[8.262, 5.791, 6.589], [6.003, 7.8, 10.086], [3.371, 8.989, 9.794], [4.067, 9.303, 3.821], [6.231, 8.452, 5.674], [10.168, 5.937, 1.437], [5.339, 7.088, 7.457], [7.31, 5.645, 1.277], [6.828, 3.053, 5.63], [6.955, 10.025, 9.427], [7.829, 7.655, 8.031], [1.082, 0.553, 2.42], [8.914, 1.926, 0.18], [2.413, 1.167, 7.302], [2.57, 2.931, 2.612], [0.211, 4.248, 3.715], [3.681, 9.525, 7.02], [9.96, 9.941, 2.997], [2.655, 5.544, 3.801], [10.415, 6.676, 8.355], [0.901, 5.021, 10.231], [1.261, 9.715, 4.644], [4.94, 4.9, 10.662], [3.507, 0.722, 2.003], [1.112, 9.751, 8.386], [10.141, 8.805, 6.317], [10.512, 0.859, 5.657], [4.507, 8.737, 1.045], [9.616, 1.984, 3.265], [9.762, 9.333, 9.029], [8.166, 0.187, 1.864], [8.918, 6.684, 10.233], [3.315, 0.815, 4.555], [3.044, 3.06, 0.1], [8.504, 4.945, 3.878], [8.824, 7.491, 2.883], [6.907, 5.287, 8.795], [8.153, 8.57, 0.735], [3.731, 7.036, 5.363], [5.084, 4.111, 2.856], [6.596, 2.739, 0.901], [5.74, 0.091, 0.683], [0.848, 7.799, 10.55], [4.513, 0.2, 9.169], [6.136, 5.644, 5.311], [1.961, 4.861, 6.306], [10.467, 10.521, 0.322], [9.317, 3.463, 5.935], [3.569, 5.847, 8.83], [6.66, 9.329, 3.128], [5.134, 6.795, 2.923], [7.476, 1.875, 8.28], [9.31, 4.179, 8.962], [0.34, 2.266, 0.877], [2.921, 6.266, 0.537], [8.317, 10.276, 4.97], [1.891, 0.474, 10.228], [4.616, 2.677, 7.287], [1.55, 7.61, 6.986], [10.404, 1.263, 8.826], [1.433, 2.703, 5.25], [2.055, 8.897, 2.019], [5.964, 0.308, 5.908], [3.795, 3.503, 4.902], [5.873, 1.438, 3.17], [0.268, 6.802, 4.51], [2.367, 3.574, 8.471]], "Ta": [[5.425, 6.26, 9.183], [2.874, 10.551, 8.323], [10.421, 2.578, 4.816], [2.76, 2.977, 6.784], [1.832, 6.526, 5.58], [2.536, 8.06, 0.407], [10.052, 0.821, 1.655], [2.68, 4.695, 10.087], [6.233, 1.866, 6.85], [2.457, 10.257, 3.372], [9.968, 5.913, 3.316], [5.243, 9.775, 10.36], [10.171, 10.055, 4.974], [4.62, 5.56, 4.163], [5.992, 4.411, 1.21], [4.122, 2.025, 3.448], [9.033, 2.382, 9.318], [2.066, 1.617, 0.884], [8.156, 8.614, 9.609]]}}, "structure_relaxed_by_dft": {"cubic_cell_side_angstrom": 10.863, "positions_angstrom": {"Al": [[8.332, 9.265, 2.609], [10.659, 6.344, 10.198], [6.657, 9.78, 4.712], [6.988, 1.325, 1.436], [5.069, 8.328, 2.61], [8.666, 5.828, 8.392], [1.971, 3.858, 3.94], [8.58, 6.919, 1.127], [7.842, 4.492, 5.454], [0.128, 10.668, 9.527], [0.078, 8.231, 7.85], [4.543, 8.214, 6.253], [6.897, 6.965, 6.555]], "O": [[8.227, 5.756, 6.604], [6.013, 7.852, 10.104], [3.366, 8.988, 9.714], [4.013, 9.083, 3.814], [6.2, 8.367, 5.625], [10.168, 5.966, 1.342], [5.302, 7.151, 7.463], [7.31, 5.741, 1.305], [6.792, 3.056, 5.612], [6.937, 10.027, 9.339], [7.8, 7.626, 8.035], [1.131, 0.617, 2.479], [8.555, 1.783, 0.317], [2.275, 1.155, 7.288], [2.598, 2.919, 2.583], [0.221, 4.219, 3.682], [3.67, 9.533, 6.916], [10.125, 9.856, 2.908], [2.604, 5.527, 3.782], [10.363, 6.613, 8.4], [0.899, 4.984, 10.196], [1.334, 9.696, 4.676], [4.843, 5.038, 10.686], [3.541, 0.702, 1.946], [1.117, 9.702, 8.365], [10.123, 8.775, 6.372], [10.27, 0.778, 5.59], [4.461, 8.763, 1.03], [9.533, 2.058, 3.189], [9.735, 9.327, 8.98], [8.166, 0.138, 2.054], [8.82, 6.694, 10.209], [3.485, 0.794, 4.508], [3.023, 3.082, 0.09], [8.474, 4.938, 3.857], [8.84, 7.456, 2.893], [6.821, 5.276, 8.764], [8.194, 8.633, 0.771], [3.702, 6.925, 5.39], [5.086, 3.986, 2.978], [6.467, 2.999, 0.913], [5.874, 0.238, 0.599], [0.781, 7.815, 10.489], [4.503, 0.25, 9.1], [6.091, 5.623, 5.34], [1.806, 4.763, 6.209], [10.41, 10.499, 0.291], [9.292, 3.452, 5.915], [3.536, 5.921, 8.789], [6.536, 9.143, 3.033], [5.075, 6.524, 2.77], [7.439, 1.905, 8.28], [9.187, 4.17, 9.085], [0.257, 2.214, 0.843], [2.833, 6.319, 0.553], [8.367, 9.753, 4.546], [1.874, 0.489, 10.19], [4.569, 2.489, 7.156], [1.525, 7.526, 6.991], [10.282, 1.313, 8.874], [1.406, 2.562, 5.169], [2.031, 8.957, 1.989], [6.208, 0.259, 5.782], [3.729, 3.535, 4.905], [5.973, 1.465, 2.976], [0.212, 6.823, 4.474], [2.454, 3.604, 8.406]], "Ta": [[5.392, 6.321, 9.183], [2.874, 10.502, 8.275], [10.347, 2.541, 4.765], [2.723, 2.913, 6.728], [1.771, 6.471, 5.548], [2.474, 8.108, 0.369], [10.04, 0.687, 1.749], [2.686, 4.729, 10.035], [6.256, 1.801, 6.796], [2.546, 10.244, 3.377], [9.96, 5.856, 3.252], [5.256, 9.831, 10.345], [10.244, 9.898, 4.941], [4.551, 5.428, 4.24], [5.878, 4.649, 1.333], [4.239, 2.001, 3.3], [8.898, 2.381, 9.422], [2.022, 1.661, 0.886], [8.139, 8.625, 9.616]]}}, "run_times": ["melt and quench on the learned potential PET-MAD-S 1.6 (with VASP's single points, to correct its pressure), 6 runs (98 to 99 atoms): 3,941 to 5,619 s each on 4 vCPUs (AMD EPYC, Intel Xeon).", "r²SCAN+rVV10 relaxation in VASP, 6 runs (98 to 99 atoms): 377 to 1,003 s each on 16 vCPUs (AMD EPYC, Intel Xeon).", "r²SCAN response to a field in VASP, 4 runs (98 to 99 atoms): 983 to 2,695 s each on 16 vCPUs (AMD EPYC, Intel Xeon).", "r²SCAN+rVV10 force constants in VASP, 4 runs (98 to 99 atoms): 425 to 1,130 s each on 16 vCPUs (AMD EPYC).", "r²SCAN+rVV10 elastic constants in VASP, 6 runs (98 to 99 atoms): 780 to 1,467 s each on 16 vCPUs (AMD EPYC, Intel Xeon).", "HSE06 levels in VASP, 4 runs (98 to 99 atoms): 114 to 232 s each on 16 vCPUs (AMD EPYC, Intel Xeon).", "r²SCAN optical spectrum in VASP, 4 runs (98 to 99 atoms): 412 to 743 s each on 16 vCPUs (AMD EPYC, Intel Xeon)."]}